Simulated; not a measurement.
{"formula": "BaZr(BO3)2", "space_group": "R-3", "property": "point defect", "of": {"defect": "K on Ba's site"}, "method": {"name": "DD-RSH-CAM supercell at one k-point, with the atoms held where r²SCAN left them after a search in PBEsol, and corrected for its size", "program": "VASP 6.6.1, with our DFT code for the band gap and the permittivities, and pydefect 0.10.1 for the correction", "known_error": "Four deep acceptors' levels were 0.4 to 1.2 eV deeper than measured."}, "notes": ["Charges from +1 to −1 were calculated, in a supercell of 60 atoms whose images lie 9.7 Å apart. There, at one mean-value k-point, away from Γ, VASP relaxed eight defect structures with PBEsol, and then, with r²SCAN, the best at each charge that the defect held. A relaxation stops, often at its first step in the second functional, once it is predicted to gain under 4 meV more in the first or 8 meV in the second, and that gain is counted. One that runs out of steps may have up to 50 meV left. The size correction (after Kumagai and Oba) uses a static permittivity of 13.1 to 14.2 by axis.", "Only the nearest neighbours are listed, so longer bonds may be left out.", "The remaining notes are on the crystal's structure and ground state.", "The gap in r²SCAN is typically 20 to 30% too narrow, by our tests."], "caution": "Some of these results are doubtful; see the notes after them.", "values": {"host_band_gap_eV": 8.17, "stable_charges": [0, -1], "further_charges_may_be_stable": true, "transition_levels": [{"charges": "0/-1", "above_valence_band_eV": 1.81, "below_conduction_band_eV": 6.36}]}, "structure": {"cell": {"a": 5.182, "c": 16.957}, "sites": [["Ba", "3a", 0, 0, 0], ["Zr", "3b", 0, 0, 0.5], ["B", "6c", 0, 0, 0.2384], ["O", "18f", 0.0345, 0.4619, 0.9066]], "relaxed_in": "r²SCAN", "starting_structure": "a calculated one from the Alexandria database"}, "ground_state": {"method": "r²SCAN", "program": "our DFT code", "energy_above_hull_meV_per_atom": 0, "magnetic_order": "none"}, "notes_on_the_results": {"notes": ["VASP then ran DD-RSH-CAM on two of the defect's structures and on the perfect cell, with the atoms held. Those are the states that were stable in r²SCAN or might become so, and the hybrid hasn't tested any other charge. The valence-band top is the perfect cell's highest level, moved by r²SCAN's step from its k-point to the true top, and the gap of 8.2 eV is DD-RSH-CAM's by our DFT code. DD-RSH-CAM's share of exact exchange falls from 100% at short range to 30% at long range, which is the inverse of the crystal's electronic permittivity, and is half way between at 0.3 Å. Where a band edge is made of d levels whose shell isn't full, DD-RSH-CAM's gap can be far too wide: by 1 to 3 eV in the monoxides from MnO to NiO (Liu et al., 2020, J. Phys.: Condens. Matter 32, 015502). In our tests it is 0.7 eV too wide in TiO₂, whose shell is empty, and in LiCoO₂, whose cobalt has no moment, it is 6.5 eV where HSE06 gives 4.2.", "As the Fermi level rises through the gap, the defect's charge goes from 0 to −1. (0/−1) lies 1.81 eV above the valence-band top and 6.36 eV below the conduction-band bottom. No positive state was found to be stable in the gap (but no starting structure put a second hole into the first one's distortion).", "Counting from the valence-band top, the study from r²SCAN's energies, in HSE06's gap of 6.1 eV, has (0/−1) at 1.18 eV. That puts (0/−1) 4.88 eV below HSE06's conduction-band bottom. That study's energy at a charge of 0 isn't plain r²SCAN's, whose self-interaction tends to spread a carrier. The trapped hole's energy is taken from its orbital, as calculated in the same structure without that carrier.", "At a charge of −1, it has 12 O at 2.84 to 3.35 Å and 6 B at 3.42 Å, where Ba had 12 O at 2.80 to 3.29 Å and 6 B at 3.40 Å. At a charge of 0, with one unpaired electron and 87% of the atoms' spin on two O, it has 12 O at 2.82 to 3.42 Å and 6 B at 3.33 to 3.50 Å, where Ba had 12 O at 2.80 to 3.29 Å and 6 B at 3.40 Å.", "At a charge of 0, DD-RSH-CAM leaves a force of 1.8 eV/Å, net of any in the perfect cell, on an atom, so that state might gain up to some tenths of an eV by relaxing. With self-interaction taken out, the study in r²SCAN traps a hole 1.18 eV from the valence-band top, at a charge of 0. Methods can differ by half an eV or more on such a carrier, even on one structure.", "Another form of this crystal is 1 meV per atom lower, so this one may be unstable to a distortion that this supercell can't hold."]}, "run_times": {"this_property": ["Our DFT code, r²SCAN DFPT permittivity and Born charges with their ground state (10 atoms, 81 k-points, further k-points of its own for the field's response): 8 s on 16 vCPUs (Intel Xeon).", "Our DFT code, RPA@r²SCAN dielectric matrix at one q-point with its ground state (10 atoms, 4 k-points, 1,180 empty bands, 150 eV screening cutoff): 10 s on 16 vCPUs (Intel Xeon).", "Our DFT code, DD-RSH-CAM single point (10 atoms, 50 k-points): 31 s on 16 vCPUs (Intel Xeon).", "Our DFT code, DD-RSH-CAM's screened stand-in single point with band energies (10 atoms, 50 k-points, bands at 1 k-point): 13 s on 16 vCPUs (AMD EPYC).", "Our DFT code, r²SCAN single point (10 atoms, 81 k-points): 5 s on 4 vCPUs (Intel Xeon).", "Our DFT code, HSE06 single point with band energies (10 atoms, 50 k-points, bands at 1 k-point): 13 s on 16 vCPUs (Intel Xeon).", "Our DFT code, r²SCAN single point with band energies (10 atoms, 196 k-points, bands at 4 k-points): 8 s on 4 vCPUs (Intel Xeon).", "Our DFT code, r²SCAN DFPT Γ-point phonons, permittivity and Born charges with their ground state (10 atoms, 81 k-points, further k-points of its own for the field's response): 11 s on 16 vCPUs (AMD EPYC).", "pydefect, finite-size charge corrections, 17 runs: 2 to 3 s each on 4 vCPUs, summing to 43 s.", "Its runs, timed or not, include those on the perfect crystal, and the semilocal search for the defect's structures."]}}